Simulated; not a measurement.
{"formula": "AgCrZrSe4", "space_group": "Imma", "property": "magnetocrystalline anisotropy and orbital moments", "method": {"name": "r²SCAN with spin–orbit coupling, in the projected form, by second variation, without the spins' canting", "program": "dft", "known_error": "On insulators with first-row d³ or high-spin d⁵ ions in our tests, it missed the measured anisotropy by up to 0.35 meV per magnetic atom. On eight of those in the DFT code, second variation missed by up to 0.13 meV, which was half of that crystal's measured value, and gave the wrong sign for one with a tiny anisotropy. r²SCAN has no unique form for spins that can tilt. On 60 random magnets with small cells, in the DFT code but with older PAW data and coarser k-meshes, the spin–orbit part in its multicollinear form, which we trust less, differed from the projected form's by a median of 21%, and had the other sign for 6."}, "notes": ["In the calculated order, spins are parallel out to 3.88 Å, and opposed in all of the Cr–Cr pairs at 6.72 Å and in 4/5 at 7.77 Å. The real crystal's pattern can be another.", "The anisotropy is for 0 K, and includes the dipolar energy. We haven't tested the orbital moments against measurements.", "An element's sites are numbered as they come in the structure.", "The remaining notes are on the crystal's structure and ground state.", "r²SCAN can choose the wrong magnetic order, or give one to a crystal that really has none."], "caution": "Some of these results are doubtful; see the notes after them.", "values": {"anisotropy_constant_MJ_per_m3": 0.013, "anisotropy_energy_meV_per_magnetic_atom": 0.013, "easy_axis": "b", "hard_axis": "c", "direction_is_clear_of_the_known_error": false, "orbital_moments_μB": {"spins along b": {"Cr": 0.002, "Se1": 0.003}, "spins along a": {"Cr": 0.001, "Se1": 0.002}}}, "structure": {"cell": {"a": 7.77, "b": 7.834, "c": 10.932}, "sites": [["Ag", "4e", 0, 0.25, 0.6361], ["Cr", "4c", 0.25, 0.25, 0.25], ["Zr", "4a", 0, 0, 0], ["Se", "8h", 0, 0.0338, 0.2453], ["Se", "8i", 0.2383, 0.25, 0.0132]], "relaxed_in": "r²SCAN", "starting_structure": "a calculated one, made by putting other elements into a structure from the Materials Project or the Crystallography Open Database and relaxing it with the learned potential PET-OMat"}, "ground_state": {"method": "r²SCAN", "program": "dft", "energy_above_hull_meV_per_atom": 14, "magnetic_order": "antiferromagnetic"}, "notes_on_the_results": {"notes": ["Spin–orbit coupling is added to the collinear state by second variation. In r²SCAN the spin moments within atomic spheres are Cr ±2.95, Se1 ±0.06 μB. Without spin–orbit coupling, and on a rough k-mesh, the gap is about 0.6 eV.", "The easiest direction comes out as b. Spins along a cost 0.0135 meV per magnetic atom more, and along c, the hardest, 0.1084. The barrier between the first two is K = 0.0130 MJ/m³, to within about 0.0005 from the k-points and their smearing. K is less than semilocal functionals usually miss by in an insulator, so which direction is easier isn't settled.", "In meV per magnetic atom, the energy along a less that along b is made of +0.0398 from spin–orbit coupling in second variation and −0.0264 from the dipolar fields between the atoms (without a sample's shape). Half the change in each element's spin–orbit energy is Ag −0.0111, Cr +0.0273, Zr −0.0016, Se +0.0248. That splits what two elements cause together equally between them, and would add up to the first part if second order were exact.", "Orbital moments are means over a site's atoms, projected on orthogonalised (Löwdin) atomic orbitals, in second variation, and positive where parallel to the atom's spin.", "The dipolar part is summed over the spin density of the run without spin–orbit coupling. It leaves out each atom's field on itself, taking an atom to be all the points that lie nearest to it. With touching spheres as the atoms, it would be −0.0248 meV per magnetic atom, in place of −0.0264.", "In its projected form, r²SCAN sees the spin density only along the direction that is being tested, so a tilt of the spins away from that direction has no exchange field. Symmetry lets the spins cant when they lie along some of these directions. The projected form leaves out the energy of that canting, which can exceed the whole anisotropy, and reverse its sign. Second variation in the multicollinear form, which includes canting but can also give an ion a false anisotropy, above all one of spin ½, would make the whole energy along a less that along b +0.0016 meV per magnetic atom, in place of +0.0135.", "The finest k-mesh has 192 points, with a smearing of 0.05 eV. The directions are compared by their free energies at that smearing. The PAW data and the cutoff, of 528 eV, are the defaults of the DFT code.", "The remaining notes are on the crystal's structure and ground state.", "The crystal's relaxation began in space group Ima2 with 14 atoms in the primitive cell, and ended within 0.03 Å of the higher symmetry of space group Imma.", "Without a U, the gap in r²SCAN of a compound with moments on an open d shell can be several times too narrow."]}, "run_times": {"this_property": ["r²SCAN single point (28 atoms, 24 k-points, spin-polarised): 27 s on 16 vCPUs (Intel Xeon).", "NumPy and SciPy, dipolar sum over the spin density: 16 s on 16 vCPUs (Intel Xeon).", "r²SCAN single point with force-theorem magnetic anisotropy, continued from the converged state, 3 runs (28 atoms, 24 k-points, spin-polarised): from 80 s to 4.9 min (192-point k-mesh for the non-self-consistent bands) on 16 vCPUs (Intel Xeon), summing to 10 min.", "Together these used 2.9 vCPU-hours."]}}